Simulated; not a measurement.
{"formula": "Hf4NiRh", "space_group": "I422", "property": "electric field gradients and quadrupole couplings", "method": {"name": "r²SCAN", "program": "dft", "known_error": "In our tests on 74 crystals, 83 quadrupole couplings of various elements lay typically 10% from the measured ones, and within 25% four times in five, though small ones can be far off."}, "notes": ["The gradients are for atoms at rest. Vzz is the tensor's principal value of largest size. A coupling is the size of eQVzz/h, for the isotope's tabulated quadrupole moment Q (Stone, IAEA, INDC(NDS)-0833, 2021).", "Spin–orbit coupling is left out, which can move the gradients at and beside Hf. In our tests it moved some heavy elements' by next to nothing, and Bi's in Bi₂Se₃ by over half."], "caution": "Some of these results are doubtful; see the notes after them.", "values": {"sites": {"Hf": {"Vzz_1e21_V_per_m2": 17.2, "asymmetry": 0.95, "Vzz_axis": "at right angles to c (towards a neighbouring Hf)", "isotope": "177Hf", "quadrupole_coupling_size_MHz": 1405, "highest_NQR_line_MHz": 272}, "Ni": {"Vzz_1e21_V_per_m2": null}, "Rh": {"Vzz_1e21_V_per_m2": -6.12, "asymmetry": 0.0}}}, "structure": {"cell": {"a": 6.425, "c": 5.375}, "sites": [["Hf", "8j", 0.3347, 0.8347, 0.25], ["Ni", "2a", 0, 0, 0], ["Rh", "2b", 0, 0, 0.5]], "relaxed_in": "r²SCAN", "starting_structure": "a calculated one from the Alexandria database"}, "ground_state": {"method": "r²SCAN", "program": "dft", "energy_above_hull_meV_per_atom": 35, "magnetic_order": "none"}, "notes_on_the_results": {"notes": ["In 10²¹ V/m², Vzz comes out as +0.01 (asymmetry 0.00) at Ni. That isn't given as a value, since it changes much with the k-points.", "At Rh, a coarser mesh of k-points may change the gradient by up to a quarter, or by 0.04 × 10²¹ V/m² where it is small.", "Where the asymmetry is near 1, Vzz's sign and axis say little.", "The remaining notes are on the crystal's structure and ground state.", "The crystal lies 35 meV per atom above another structure of this formula, one from the Materials Project in space group F-43m."]}, "run_times": {"this_property": ["r²SCAN single point with electric field gradients (6 atoms, 16×16×16 k-mesh): 33 s on 16 vCPUs (AMD EPYC).", "r²SCAN single point with electric field gradients (6 atoms, 12×12×12 k-mesh): 40 s on 4 vCPUs (AMD EPYC).", "Together these used 11 vCPU-minutes."]}}